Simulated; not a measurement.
{"formula": "Bi3In5S12", "space_group": "Ia-3d", "property": "relaxed structure and formation energy", "method": {"name": "r²SCAN+rVV10", "program": "dft"}, "notes": ["A learned potential took the relaxation's first steps, and DFT finished it. No distortion of lower symmetry was looked for, except any that an order of spins or orbitals brings, so the crystal may be unstable against one.", "The values with spin–orbit coupling rest on a further run, with no atom moved. All the others leave it out. In our tests on four compounds of Pb, formation energies lay 0.12 eV per atom below measured enthalpies on average without the coupling, and 0.03 below with it.", "The hull is built from a list of measured and predicted phases of these elements, in the same method. Most of those were relaxed by a learned potential and then loosely by DFT, which in a few left the potential's cell as it was.", "Without spin–orbit coupling, which lowers free atoms of Tl, Pb, Bi and Po, the cohesive energy is too high.", "A label such as In1 counts that element's sites, in the structure's order.", "The formation energy is relative to rhombohedral Bi, fcc In and orthorhombic S₈.", "Without spin–orbit coupling, the gap in r²SCAN+rVV10 of a compound of Pb, Bi or Po can be far wider than the real one, as it is in PbTe and Bi₂Te₃.", "With spin–orbit coupling a gap in r²SCAN+rVV10 is usually too narrow, so it needn't be nearer the real one than the gap without."], "caution": "Some of these results are doubtful; see the notes after them.", "structure": {"cell": {"a": 15.733}, "sites": [["Bi", "24c", 0.125, 0, 0.25], ["In", "16a", 0, 0, 0], ["In", "24d", 0.375, 0, 0.25], ["S", "96h", 0.0241, 0.0636, 0.6509]], "relaxed_in": "r²SCAN+rVV10", "before_relaxation": {"source": "a calculated one from the Alexandria database", "space_group": "Ia-3d", "cell": {"a": 15.904}, "sites": [["Bi", "24c", 0.125, 0, 0.25], ["In", "16a", 0, 0, 0], ["In", "24d", 0.375, 0, 0.25], ["S", "96h", 0.023, 0.0633, 0.6515]]}}, "values": {"formation_energy_eV_per_atom": -0.586, "energy_above_hull_meV_per_atom": 74, "cohesive_energy_eV_per_atom": 3.48, "band_gap_eV": 2.25, "gap_is_direct": false, "least_direct_gap_eV": 2.28, "density_g_per_cm3": 5.41, "volume_Å3_per_atom": 24.34, "magnetic_order": "none", "formation_energy_with_spin_orbit_eV_per_atom": -0.532, "band_gap_with_spin_orbit_eV": 1.7, "least_direct_gap_with_spin_orbit_eV": 1.71, "dimensions_of_bonding": 3, "is_polar": false, "nearest_neighbours_Å": {"In–S": 2.44, "Bi–S": 2.98}, "neighbours": {"Bi": "8 S (4 at 2.98 and 4 at 2.99 Å)", "In1": "6 S at 2.60 Å [InS₆ octahedron, angles 81 to 99°]", "In2": "4 S at 2.44 Å [InS₄ tetrahedron, angles 99 to 115°]", "S": "2 In at 2.44 and 2.60 Å (121° apart) and 2 Bi at 2.98 and 2.99 Å"}, "shortest_distances_of_other_pairs_Å": {"Bi–In": 3.93}, "lowest_mixture_of_other_formulas": [{"formula": "BiInS3", "space_group": "Pnma", "share_of_atoms": 0.75, "formation_energy_eV_per_atom": -0.623, "structure_is_by_analogy": true}, {"formula": "In2S3", "space_group": "I4_1/amd", "share_of_atoms": 0.25, "formation_energy_eV_per_atom": -0.772, "structure_is_from": "the Materials Project"}], "energy_above_that_mixture_meV_per_atom": 74}, "notes_on_the_results": {"notes": ["Through its 8 S, Bi shares edges with 4 Bi and 6 In, and corners with 4 In. Through its 6 S, In1 shares edges with 6 Bi, and corners with 6 In (In–S–In 121°). Through its 4 S, In2 shares edges with 2 Bi, and corners with 4 Bi and 4 In (In–S–In 121°).", "Another structure of this formula, one from the Materials Project in space group C2/m, lies 71 meV per atom below the crystal. That structure has a formation energy of −0.658 eV per atom and 23.0 Å³ per atom, and is listed with 40 atoms in its primitive cell. On its own mesh of k-points, that structure's gap is 1.6 eV in r²SCAN+rVV10. The Materials Project or the COD lists a sample in that space group.", "No moments survive from a start with parallel spins.", "The band gap is indirect, from a point near k = (0.22, 0, 0) to a point near k = (0.28, 0.28, 0.27). At their nearest, the two edges' k-points lie 0.16 Å⁻¹ apart. The least direct gap lies at a point near k = (0.28, 0.25, 0.24). Here k is in the reciprocal axes of the conventional cell.", "Its band edges weren't searched for again with spin–orbit coupling, so its gap with that may be too wide."], "on_the_method": {"known_error": "On compounds with a large volume per atom in our tests, it missed measured formation enthalpies by 0.06 eV per atom and volumes by 1.7% on average. Its competing phases and elements may have used any of our builds. Put on one zero, their energies agreed within 0.13 meV per atom in nine of ten, but about one magnetic run in fifty ended in another state."}}, "run_times": {"relaxation_and_ground_state": ["The learned potential PET-MAD, first guess at the structure, which DFT may not use (80 atoms): 13 s on 4 vCPUs (Intel Xeon).", "r²SCAN+rVV10 single point, 2 runs (80 atoms, 2×2×2 k-mesh): 13 s and 21 s (spin-polarised) on 16 vCPUs (Intel Xeon).", "r²SCAN+rVV10 relaxation, 2 runs (80 atoms): 23 s (2×2×2 k-mesh, 6 steps) and 35 s (3×3×3 k-mesh, 2 steps) on 16 vCPUs.", "r²SCAN+rVV10 single point with band energies, 5 runs (80 atoms, 2×2×2 k-mesh): from 35 s (bands at 24 k-points) to 1.9 min (bands at 43 k-points) on 16 vCPUs, summing to 5.2 min.", "r²SCAN+rVV10+SOC single point with band energies (80 atoms, 2×2×2 k-mesh, bands at 7 k-points): 2.7 min on 16 vCPUs (Intel Xeon).", "Together these used 2.5 vCPU-hours."]}}